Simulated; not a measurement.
{"formula": "ScPt5B", "space_group": "P4/mmm", "property": "electric field gradients and quadrupole couplings", "method": {"name": "r²SCAN", "program": "dft", "known_error": "These runs use's own PAW data, which differ from the ground state's."}, "notes": ["The gradients are for atoms at rest. Vzz is the tensor's principal value of largest size. A coupling is the size of eQVzz/h, for the isotope's tabulated quadrupole moment Q (Stone, IAEA, INDC(NDS)-0833, 2021). A site's number counts its element's sites in the structure's order.", "Spin–orbit coupling is left out, which can move the gradients at and beside Pt. In our tests it moved some heavy elements' by next to nothing, and Bi's in Bi₂Se₃ by over half."], "caution": "Some of these results are doubtful; see the notes after them.", "structure": {"cell": {"a": 3.853, "c": 6.853}, "sites": [["Sc", "1a", 0, 0, 0], ["Pt", "1c", 0.5, 0.5, 0], ["Pt", "4i", 0, 0.5, 0.3036], ["B", "1d", 0.5, 0.5, 0.5]], "relaxed_in": "r²SCAN", "starting_structure": "a calculated one from the Alexandria database"}, "values": {"sites": {"Sc": {"Vzz_1e21_V_per_m2": -0.43, "asymmetry": 0.0, "isotope": "45Sc", "quadrupole_coupling_size_MHz": 2.28, "highest_NQR_line_MHz": 0.488}, "Pt1": {"Vzz_1e21_V_per_m2": -20.7, "asymmetry": 0.0, "Vzz_axis": "along c"}, "Pt2": {"Vzz_1e21_V_per_m2": 8.85, "asymmetry": 0.11, "Vzz_axis": "at right angles to c"}, "B": {"Vzz_1e21_V_per_m2": 0.24, "asymmetry": 0.0, "isotope": "11B", "quadrupole_coupling_size_MHz": 0.232, "highest_NQR_line_MHz": 0.116}}}, "ground_state": {"method": "r²SCAN", "program": "dft", "energy_above_hull_meV_per_atom": 45, "magnetic_order": "none"}, "notes_on_the_results": {"notes": ["By Löwdin's projections in the DFT code, Pt1's d orbitals hold 9.01 electrons, and dxy + dx²−y² − (dxz + dyz)/2 − dz² is +0.02, with z along the axis of Vzz; Pt2's d orbitals hold 8.90 electrons, and dxy + dx²−y² − (dxz + dyz)/2 − dz² is −0.08, with z along the axis of Vzz. These counts move charge from anions to cations, so they compare only between sites with like neighbours, and to about 0.03 electron. A positive imbalance makes Vzz more positive, but uneven p orbitals, which aren't counted, often outweigh it.", "The gradient at Pt1 and Pt2 is what is left of large parts that cancel.", "At Sc and B, a coarser mesh of k-points may change the gradient by up to a quarter, or by 0.04 × 10²¹ V/m² where it is small.", "We haven't compared a gradient at Pt1 and Pt2 with measurement, so the known error doesn't cover it."]}, "run_times": {"this_property": ["r²SCAN single point with electric field gradients (7 atoms, 3,872 k-points): 92 s on 4 vCPUs (Intel Xeon).", "r²SCAN single point with electric field gradients on a coarser k-mesh as a check (7 atoms, 1,960 k-points): 46 s on 4 vCPUs (Intel Xeon).", "r²SCAN single point (7 atoms, 810 k-points): 13 s on 4 vCPUs (AMD EPYC).", "Together these used 10 vCPU-minutes."]}}